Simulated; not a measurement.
{"formula": "La7Rh4Ir", "space_group": "Cm", "property": "plasma frequency and Fermi velocity", "method": {"name": "r²SCAN", "program": "The DFT code and BoltzTraP2 26.3.1", "known_error": "In our tests on 28 metals, its plasma frequencies missed the measured ones by 13% in the median and were mostly too high, most of all in the magnets Fe and FeSn, at 1.7 and 2.6 times the measured."}, "notes": ["BoltzTraP2 interpolated the bands from 4424 irreducible k-points. The sums over the Fermi surface are at 300 K, without spin–orbit coupling. The plasma frequency is Drude's, unscreened. All electrons are taken to have one mean free path λ, which isn't calculated. Correlations that make electrons heavier are left out."], "values": {"plasma_frequency_eV": 2.71, "rms_fermi_velocity_1e5_m_per_s": 3.67, "resistivity_times_mean_free_path_1e-16_ohm_m2": 26.3, "lowest_plasma_frequency_eV": 2.49, "highest_plasma_frequency_eV": 2.98, "resistivity_times_mean_free_path_along_best_axis_1e-16_ohm_m2": 21.8, "resistivity_times_mean_free_path_along_worst_axis_1e-16_ohm_m2": 31.2}, "structure": {"cell": {"a": 13.684, "b": 4.076, "c": 12.478, "beta": 106.05}, "sites": [["La", "2a", 0, 0, 0], ["La", "2a", 0.0857, 0, 0.5724], ["La", "2a", 0.3052, 0, 0.4259], ["La", "2a", 0.3876, 0, 0.7339], ["La", "2a", 0.5441, 0, 0.2873], ["La", "2a", 0.6985, 0, 0.8388], ["La", "2a", 0.7797, 0, 0.1484], ["Rh", "2a", 0.043, 0, 0.7863], ["Rh", "2a", 0.3469, 0, 0.9677], ["Rh", "2a", 0.7369, 0, 0.6], ["Rh", "2a", 0.9303, 0, 0.364], ["Ir", "2a", 0.1573, 0, 0.2117]], "relaxed_in": "r²SCAN", "starting_structure": "a calculated one from the Alexandria database"}, "ground_state": {"method": "r²SCAN", "program": "dft", "energy_above_hull_meV_per_atom": 24, "magnetic_order": "none"}, "notes_on_the_results": {"notes": ["The plasma frequency is 2.98 eV at 15° from the normal to the bc plane, 2.64 at 15° from c and 2.49 along b, with a root mean square of 2.71. On their own k-mesh, these sums have 0.58 states per eV and atom at the Fermi level.", "The resistivity times λ is 21.8 × 10⁻¹⁶ Ω m² at 10° from [101], 27.8 at 15° from [10−1] and 31.2 along b, with a harmonic mean of 26.3."]}, "run_times": {"this_property": ["r²SCAN single point with band energies, 14 runs (12 atoms, 150 k-points): from 26 s (bands at 64 k-points) to 2.8 min (bands at 744 k-points) on 16 vCPUs, summing to 26 min.", "BoltzTraP2, band interpolation and Boltzmann transport, 4 runs (12 atoms): from 3 s (6 bands, 64 irreducible k-points) to 15 s (7 bands, 1,487 irreducible k-points) on 4 vCPUs (AMD EPYC), summing to 26 s.", "BoltzTraP2, band interpolation and Boltzmann transport (12 atoms, 7 bands, 4,424 irreducible k-points): 52 s on 32 vCPUs (AMD EPYC).", "Together these used 7.5 vCPU-hours."]}}